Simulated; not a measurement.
{"formula": "Li3CaCoN3", "space_group": "R-3", "property": "electric field gradients and quadrupole couplings", "method": {"name": "r²SCAN", "program": "dft", "known_error": "In our tests on 74 crystals, none a known magnet or with a U, 83 quadrupole couplings lay typically 10% from the measured ones, but small ones can be far off, and in four salts with nearly degenerate d orbitals Fe's Mössbauer splittings were mostly 1.6 to 3 times too large."}, "notes": ["The gradients are for atoms at rest. Vzz is the tensor's principal value of largest size. A coupling is the size of eQVzz/h, for the isotope's tabulated quadrupole moment Q (Stone, IAEA, INDC(NDS)-0833, 2021).", "The gradients are those of the magnetic state, whose order, uneven filling of the orbitals or slight distortion can give a site a gradient or an asymmetry that the structure's symmetry forbids. Where it makes a site's atoms differ, the largest is given. An NQR line leaves out the hyperfine field of that order, which would split it.", "The remaining notes are on the crystal's structure and ground state.", "r²SCAN can give a metal moments that are too large, or that the real one lacks, and can choose the wrong order."], "caution": "Some of these results are doubtful; see the notes after them.", "structure": {"cell": {"a": 5.749, "c": 18.227}, "sites": [["Li", "18f", 0.0207, 0.386, 0.3713], ["Ca", "6c", 0, 0, 0.1628], ["Co", "6c", 0, 0, 0.4329], ["N", "18f", 0.0049, 0.3079, 0.587]], "relaxed_in": "r²SCAN", "starting_structure": "a calculated one from the Open Quantum Materials Database"}, "values": {"sites": {"Li": {"Vzz_1e21_V_per_m2": -0.11, "asymmetry": 0.09, "isotope": "7Li", "quadrupole_coupling_size_MHz": 0.108, "highest_NQR_line_MHz": 0.054}, "Ca": {"Vzz_1e21_V_per_m2": -1.95, "asymmetry": 0.0, "isotope": "43Ca", "quadrupole_coupling_size_MHz": 1.92, "highest_NQR_line_MHz": 0.411}, "Co": {"Vzz_1e21_V_per_m2": 10.1, "asymmetry": 0.0, "Vzz_axis": "along c", "isotope": "59Co", "quadrupole_coupling_size_MHz": 103, "highest_NQR_line_MHz": 22.0}, "N": {"Vzz_1e21_V_per_m2": 1.8, "asymmetry": 0.68, "isotope": "14N", "quadrupole_coupling_size_MHz": 0.892, "highest_NQR_line_MHz": 0.821}}}, "ground_state": {"method": "r²SCAN", "program": "dft", "energy_above_hull_meV_per_atom": 34, "magnetic_order": "ferromagnetic"}, "notes_on_the_results": {"notes": ["By Löwdin's projections, Co's d orbitals hold 7.27 electrons, and dxy + dx²−y² − (dxz + dyz)/2 − dz² is −0.19, with z along the axis of Vzz. These counts move charge from anions to cations, so they compare only between sites with like neighbours, and to about 0.03 electron. A positive imbalance makes Vzz more positive, but uneven p orbitals, which aren't counted, often outweigh it.", "At Li, Ca and N, a coarser mesh of k-points may change the gradient by up to a quarter, or by 0.04 × 10²¹ V/m² where it is small.", "The remaining notes are on the crystal's structure and ground state.", "Without a U, r²SCAN may turn an insulating nitride with moments into a metal: in our tests HSE06 opened a gap of over 0.3 eV in 12 of 40 such metals."]}, "run_times": {"this_property": ["r²SCAN single point with electric field gradients, 2 runs (16 atoms, spin-polarised): 45 s (675 k-points) and 94 s (11×11×11 k-mesh) on 16 vCPUs (Intel Xeon).", "r²SCAN single point (16 atoms, 675 k-points, spin-polarised): 32 s on 16 vCPUs (Intel Xeon).", "Together these used 46 vCPU-minutes."]}}